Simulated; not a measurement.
{"material": "amorphous P₁O₂.₁₄N₀.₂₄ on GaN", "family": "amorphous insulators on GaN and silicon carbide", "design": {"channel": "GaN", "host": "P", "guest": "P", "share": 0.3, "nitrogen": 0.1}, "what": "one periodic stack of amorphous P₁O₂.₁₄N₀.₂₄ and GaN(0001), with two interfaces", "formula": "Ga120H18N129O83P35", "method": "Quenched from the melt with the learned potential PET-MAD, and partly relaxed in r²SCAN with the channel's inner planes held. The barriers use this stack's line-up, HSE06 edges for the channel, and dielectric-dependent PBE0 edges for the vibrating glass. The channel is two mirrored halves, whose backs are capped with hydrogen and face each other across a gap.", "check_against_measurements": {"summary": "Barriers for holes were compared with 18 photoemission values from three groups, mostly of simple oxides on GaN. A change of insulator within one group's values was 0.63 eV off, against 1.03 eV for predicting no change, but among the metal oxides alone it was hardly better than predicting no change. Barriers for electrons failed the same check (1.6 eV off, no better than no change), and oxynitrides, the interface's own dipole and the other properties are unchecked.", "properties": {"barrier for holes": {"bar": "missed, with an error in a change of 0.63 eV, where 0.5 was allowed and predicting no change gives 1.03", "least_change_taken_as_resolved": "0.65 eV"}}, "failed": {"barrier for electrons": "an error in a change of 1.63 eV, against a bar of 0.50 and 1.60 for predicting no change"}}, "known_limit": "Against 12 measured cases on GaN and SiC, ten of this method's conduction edges were within about 0.8 eV, as often high as low. MgO's was about 3 eV too low, and that of an oxide of Al and Ti 1.5 eV too high. So a change in the barrier for electrons between insulators was no better than predicting none.", "caveats": ["By our own rule, a cell is partly crystallised if its cations' strongest Bragg peak is over half a perfect crystal's. Glassy ones have 0.15 to 0.4 of it, and some lie between.", "The hybrid's gaps of these glasses can miss those of real films by about 2 eV either way. Silica's is 9.9 eV against a measured 8.9 (Afanas'ev and Stesmans, 2000), and MgO's barriers on GaN are 2.3 eV for holes and 0.1 for electrons, against a measured 1.2 and 2.8 (Supardan and colleagues, 2019)."], "quench_ps": 13.8, "partly_crystallised": false, "strongest_bragg_peak_of_the_cations": 0.321, "barriers_ev": {"electrons": null, "holes": null}, "r2scan_gap_at_one_k_point_ev": 0.092, "largest_force_left_ev_angstrom": 1.078, "structure_from_learned_potential": {"lattice_angstrom": [[9.567, 5.524, 0.0], [-9.567, 5.524, 0.0], [0.0, 0.0, 51.785]], "sites_fractional": [["Ga", 0.9998, 0.5069, 0.5425], ["Ga", 0.1769, 0.8398, 0.5426], ["Ga", 0.9987, 0.0014, 0.5353], ["Ga", 0.162, 0.3294, 0.5443], ["Ga", 0.335, 0.6675, 0.5399], ["Ga", 0.3368, 0.1771, 0.5387], ["Ga", 0.4994, 0.5052, 0.5417], ["Ga", 0.6656, 0.8324, 0.5398], ["Ga", 0.504, 0.0014, 0.5406], ["Ga", 0.6646, 0.3377, 0.5428], ["Ga", 0.836, 0.671, 0.5432], ["Ga", 0.8342, 0.1738, 0.5425], ["N", 0.1702, 0.6721, 0.529], ["N", 0.3395, 0.0085, 0.5294], ["N", 0.1644, 0.1684, 0.5289], ["N", 0.3268, 0.4935, 0.5297], ["N", 0.5004, 0.8352, 0.5275], ["N", 0.5044, 0.3425, 0.5279], ["N", 0.672, 0.6691, 0.5294], ["N", 0.8333, 0.0025, 0.5283], ["N", 0.6677, 0.1727, 0.5298], ["N", 0.8321, 0.5043, 0.5305], ["N", 0.0055, 0.8358, 0.5307], ["N", 0.0028, 0.3388, 0.5304], ["Ga", 0.1672, 0.6671, 0.4915], ["Ga", 0.3345, 0.0007, 0.4914], ["Ga", 0.1676, 0.169, 0.4907], ["Ga", 0.3321, 0.4983, 0.4919], ["Ga", 0.4997, 0.8335, 0.4907], ["Ga", 0.5021, 0.3356, 0.491], ["Ga", 0.6675, 0.6664, 0.4916], ["Ga", 0.8317, 0.0003, 0.4906], ["Ga", 0.6669, 0.168, 0.4919], ["Ga", 0.8328, 0.5, 0.4922], ["Ga", 0.0006, 0.8316, 0.4914], ["Ga", 0.0009, 0.3344, 0.4923], ["N", 0.0, 0.5, 0.4793], ["N", 0.1667, 0.8333, 0.4793], ["N", 0.0, 0.0, 0.4793], ["N", 0.1667, 0.3333, 0.4793], ["N", 0.3333, 0.6667, 0.4793], ["N", 0.3333, 0.1667, 0.4793], ["N", 0.5, 0.5, 0.4793], ["N", 0.6667, 0.8333, 0.4793], ["N", 0.5, 0.0, 0.4793], ["N", 0.6667, 0.3333, 0.4793], ["N", 0.8333, 0.6667, 0.4793], ["N", 0.8333, 0.1667, 0.4793], ["Ga", 0.0, 0.5, 0.4415], ["Ga", 0.1667, 0.8333, 0.4415], ["Ga", 0.0, 0.0, 0.4415], ["Ga", 0.1667, 0.3333, 0.4415], ["Ga", 0.3333, 0.6667, 0.4415], ["Ga", 0.3333, 0.1667, 0.4415], ["Ga", 0.5, 0.5, 0.4415], ["Ga", 0.6667, 0.8333, 0.4415], ["Ga", 0.5, 0.0, 0.4415], ["Ga", 0.6667, 0.3333, 0.4415], ["Ga", 0.8333, 0.6667, 0.4415], ["Ga", 0.8333, 0.1667, 0.4415], ["N", 0.1667, 0.6667, 0.4291], ["N", 0.3333, 1.0, 0.4291], ["N", 0.1667, 0.1667, 0.4291], ["N", 0.3333, 0.5, 0.4291], ["N", 0.5, 0.8333, 0.4291], ["N", 0.5, 0.3333, 0.4291], ["N", 0.6667, 0.6667, 0.4291], ["N", 0.8333, 1.0, 0.4291], ["N", 0.6667, 0.1667, 0.4291], ["N", 0.8333, 0.5, 0.4291], ["N", 0.0, 0.8333, 0.4291], ["N", 1.0, 0.3333, 0.4291], ["Ga", 0.1667, 0.6667, 0.3913], ["Ga", 0.3333, 1.0, 0.3913], ["Ga", 0.1667, 0.1667, 0.3913], ["Ga", 0.3333, 0.5, 0.3913], ["Ga", 0.5, 0.8333, 0.3913], ["Ga", 0.5, 0.3333, 0.3913], ["Ga", 0.6667, 0.6667, 0.3913], ["Ga", 0.8333, 1.0, 0.3913], ["Ga", 0.6667, 0.1667, 0.3913], ["Ga", 0.8333, 0.5, 0.3913], ["Ga", 0.0, 0.8333, 0.3913], ["Ga", 1.0, 0.3333, 0.3913], ["N", 0.0, 0.5, 0.379], ["N", 0.1667, 0.8333, 0.379], ["N", 0.0, 0.0, 0.379], ["N", 0.1667, 0.3333, 0.379], ["N", 0.3333, 0.6667, 0.379], ["N", 0.3333, 0.1667, 0.379], ["N", 0.5, 0.5, 0.379], ["N", 0.6667, 0.8333, 0.379], ["N", 0.5, 0.0, 0.379], ["N", 0.6667, 0.3333, 0.379], ["N", 0.8333, 0.6667, 0.379], ["N", 0.8333, 0.1667, 0.379], ["Ga", 0.0, 0.5, 0.3412], ["Ga", 0.1667, 0.8333, 0.3412], ["Ga", 0.0, 0.0, 0.3412], ["Ga", 0.1667, 0.3333, 0.3412], ["Ga", 0.3333, 0.6667, 0.3412], ["Ga", 0.3333, 0.1667, 0.3412], ["Ga", 0.5, 0.5, 0.3412], ["Ga", 0.6667, 0.8333, 0.3412], ["Ga", 0.5, 0.0, 0.3412], ["Ga", 0.6667, 0.3333, 0.3412], ["Ga", 0.8333, 0.6667, 0.3412], ["Ga", 0.8333, 0.1667, 0.3412], ["N", 0.1667, 0.6667, 0.3288], ["N", 0.3333, 1.0, 0.3288], ["N", 0.1667, 0.1667, 0.3288], ["N", 0.3333, 0.5, 0.3288], ["N", 0.5, 0.8333, 0.3288], ["N", 0.5, 0.3333, 0.3288], ["N", 0.6667, 0.6667, 0.3288], ["N", 0.8333, 1.0, 0.3288], ["N", 0.6667, 0.1667, 0.3288], ["N", 0.8333, 0.5, 0.3288], ["N", 0.0, 0.8333, 0.3288], ["N", 1.0, 0.3333, 0.3288], ["H", 0.3333, 1.0, 0.3091], ["H", 0.1667, 0.1667, 0.3091], ["H", 0.3333, 0.5, 0.3091], ["H", 0.5, 0.8333, 0.3091], ["H", 0.6667, 0.6667, 0.3091], ["H", 0.6667, 0.1667, 0.3091], ["H", 0.8333, 0.5, 0.3091], ["H", 0.0, 0.8333, 0.3091], ["H", 1.0, 0.3333, 0.3091], ["Ga", 0.0036, 0.4972, 1.0], ["Ga", 0.1754, 0.8332, 0.9995], ["Ga", 0.0018, 0.9982, 0.001], ["Ga", 0.1706, 0.3336, 0.0005], ["Ga", 0.3356, 0.6668, 0.0004], ["Ga", 0.3365, 0.1684, 0.0004], ["Ga", 0.5058, 0.5039, 0.0007], ["Ga", 0.6708, 0.8352, 0.0017], ["Ga", 0.5053, 0.0023, 0.9984], ["Ga", 0.6718, 0.3355, 0.0002], ["Ga", 0.8373, 0.6647, 0.0002], ["Ga", 0.8378, 0.1631, 0.9995], ["N", 0.1676, 0.6645, 0.0125], ["N", 0.3393, 0.0034, 0.0116], ["N", 0.1682, 0.1651, 0.0125], ["N", 0.3368, 0.5017, 0.0127], ["N", 0.5025, 0.8353, 0.012], ["N", 0.5044, 0.3345, 0.0125], ["N", 0.6719, 0.6679, 0.0124], ["N", 0.8371, 0.9998, 0.0141], ["N", 0.6725, 0.1684, 0.0113], ["N", 0.8386, 0.4998, 0.0127], ["N", 0.0062, 0.8316, 0.0112], ["N", 0.0028, 0.3302, 0.012], ["Ga", 0.1664, 0.6662, 0.0501], ["Ga", 0.3345, 0.0007, 0.0498], ["Ga", 0.1668, 0.1665, 0.0503], ["Ga", 0.3337, 0.5004, 0.0503], ["Ga", 0.5001, 0.834, 0.05], ["Ga", 0.5007, 0.3334, 0.0502], ["Ga", 0.6673, 0.6667, 0.0504], ["Ga", 0.834, 0.0005, 0.0509], ["Ga", 0.6676, 0.1668, 0.0496], ["Ga", 0.8342, 0.4998, 0.0502], ["Ga", 0.0011, 0.833, 0.0498], ["Ga", 0.0002, 0.3326, 0.05], ["N", 0.0, 0.5, 0.0625], ["N", 0.1667, 0.8333, 0.0625], ["N", 0.0, 0.0, 0.0625], ["N", 0.1667, 0.3333, 0.0625], ["N", 0.3333, 0.6667, 0.0625], ["N", 0.3333, 0.1667, 0.0625], ["N", 0.5, 0.5, 0.0625], ["N", 0.6667, 0.8333, 0.0625], ["N", 0.5, 0.0, 0.0625], ["N", 0.6667, 0.3333, 0.0625], ["N", 0.8333, 0.6667, 0.0625], ["N", 0.8333, 0.1667, 0.0625], ["Ga", 0.0, 0.5, 0.1003], ["Ga", 0.1667, 0.8333, 0.1003], ["Ga", 0.0, 0.0, 0.1003], ["Ga", 0.1667, 0.3333, 0.1003], ["Ga", 0.3333, 0.6667, 0.1003], ["Ga", 0.3333, 0.1667, 0.1003], ["Ga", 0.5, 0.5, 0.1003], ["Ga", 0.6667, 0.8333, 0.1003], ["Ga", 0.5, 0.0, 0.1003], ["Ga", 0.6667, 0.3333, 0.1003], ["Ga", 0.8333, 0.6667, 0.1003], ["Ga", 0.8333, 0.1667, 0.1003], ["N", 0.1667, 0.6667, 0.1127], ["N", 0.3333, 1.0, 0.1127], ["N", 0.1667, 0.1667, 0.1127], ["N", 0.3333, 0.5, 0.1127], ["N", 0.5, 0.8333, 0.1127], ["N", 0.5, 0.3333, 0.1127], ["N", 0.6667, 0.6667, 0.1127], ["N", 0.8333, 1.0, 0.1127], ["N", 0.6667, 0.1667, 0.1127], ["N", 0.8333, 0.5, 0.1127], ["N", 0.0, 0.8333, 0.1127], ["N", 1.0, 0.3333, 0.1127], ["Ga", 0.1667, 0.6667, 0.1505], ["Ga", 0.3333, 1.0, 0.1505], ["Ga", 0.1667, 0.1667, 0.1505], ["Ga", 0.3333, 0.5, 0.1505], ["Ga", 0.5, 0.8333, 0.1505], ["Ga", 0.5, 0.3333, 0.1505], ["Ga", 0.6667, 0.6667, 0.1505], ["Ga", 0.8333, 1.0, 0.1505], ["Ga", 0.6667, 0.1667, 0.1505], ["Ga", 0.8333, 0.5, 0.1505], ["Ga", 0.0, 0.8333, 0.1505], ["Ga", 1.0, 0.3333, 0.1505], ["N", 0.0, 0.5, 0.1628], ["N", 0.1667, 0.8333, 0.1628], ["N", 0.0, 0.0, 0.1628], ["N", 0.1667, 0.3333, 0.1628], ["N", 0.3333, 0.6667, 0.1628], ["N", 0.3333, 0.1667, 0.1628], ["N", 0.5, 0.5, 0.1628], ["N", 0.6667, 0.8333, 0.1628], ["N", 0.5, 0.0, 0.1628], ["N", 0.6667, 0.3333, 0.1628], ["N", 0.8333, 0.6667, 0.1628], ["N", 0.8333, 0.1667, 0.1628], ["Ga", 0.0, 0.5, 0.2006], ["Ga", 0.1667, 0.8333, 0.2006], ["Ga", 0.0, 0.0, 0.2006], ["Ga", 0.1667, 0.3333, 0.2006], ["Ga", 0.3333, 0.6667, 0.2006], ["Ga", 0.3333, 0.1667, 0.2006], ["Ga", 0.5, 0.5, 0.2006], ["Ga", 0.6667, 0.8333, 0.2006], ["Ga", 0.5, 0.0, 0.2006], ["Ga", 0.6667, 0.3333, 0.2006], ["Ga", 0.8333, 0.6667, 0.2006], ["Ga", 0.8333, 0.1667, 0.2006], ["N", 0.1667, 0.6667, 0.213], ["N", 0.3333, 1.0, 0.213], ["N", 0.1667, 0.1667, 0.213], ["N", 0.3333, 0.5, 0.213], ["N", 0.5, 0.8333, 0.213], ["N", 0.5, 0.3333, 0.213], ["N", 0.6667, 0.6667, 0.213], ["N", 0.8333, 1.0, 0.213], ["N", 0.6667, 0.1667, 0.213], ["N", 0.8333, 0.5, 0.213], ["N", 0.0, 0.8333, 0.213], ["N", 1.0, 0.3333, 0.213], ["H", 0.3333, 1.0, 0.2327], ["H", 0.1667, 0.1667, 0.2327], ["H", 0.3333, 0.5, 0.2327], ["H", 0.5, 0.8333, 0.2327], ["H", 0.6667, 0.6667, 0.2327], ["H", 0.6667, 0.1667, 0.2327], ["H", 0.8333, 0.5, 0.2327], ["H", 0.0, 0.8333, 0.2327], ["H", 1.0, 0.3333, 0.2327], ["O", 0.8297, 0.9623, 0.9266], ["P", 0.0206, 0.4993, 0.9359], ["O", 0.6428, 0.9142, 0.6904], ["O", 0.7457, 0.1097, 0.6568], ["P", 0.7629, 0.4983, 0.9483], ["O", 0.4753, 0.1124, 0.9217], ["O", 0.9237, 0.5037, 0.7899], ["O", 0.6845, 0.7672, 0.8039], ["O", 0.046, 0.6176, 0.574], ["O", 0.5067, 0.5566, 0.576], ["O", 0.1109, 0.3258, 0.8795], ["O", 0.125, 0.2198, 0.8369], ["O", 0.8741, 0.5039, 0.9297], ["P", 0.0424, 0.6817, 0.6507], ["P", 0.0298, 0.2661, 0.9067], ["O", 0.3066, 0.2302, 0.6535], ["P", 0.0784, 0.2804, 0.6075], ["O", 0.9662, 0.9757, 0.9656], ["P", 0.5428, 0.2098, 0.7637], ["O", 0.541, 0.0305, 0.9636], ["N", 0.2828, 0.2273, 0.8758], ["P", 0.4291, 0.2545, 0.8667], ["N", 0.6338, 0.8214, 0.5763], ["O", 0.8726, 0.695, 0.5801], ["O", 0.8537, 0.4919, 0.6062], ["O", 0.6031, 0.3521, 0.5774], ["O", 0.3881, 0.9615, 0.7122], ["P", 0.333, 0.3303, 0.9557], ["O", 0.5285, 0.2141, 0.647], ["N", 0.9309, 0.9769, 0.8102], ["P", 0.7071, 0.6571, 0.8192], ["P", 0.2007, 0.288, 0.8607], ["P", 0.6592, 0.9708, 0.5851], ["O", 0.2611, 0.0776, 0.7399], ["O", 0.427, 0.1989, 0.6926], ["O", 0.8489, 0.1223, 0.9644], ["N", 0.4777, 0.4758, 0.9648], ["N", 0.7065, 0.5428, 0.8009], ["O", 0.3415, 0.92, 0.6195], ["P", 0.6186, 0.0137, 0.6771], ["P", 0.6566, 0.1009, 0.8251], ["O", 0.3283, 0.6786, 0.965], ["P", 0.5231, 0.5208, 0.9344], ["N", 0.0102, 0.3864, 0.9174], ["O", 0.3298, 0.45, 0.8517], ["O", 0.3923, 0.855, 0.9301], ["P", 0.4301, 0.4508, 0.8304], ["O", 0.7723, 0.2472, 0.6172], ["P", 0.8768, 0.3681, 0.5994], ["O", 0.6866, 0.3579, 0.7687], ["O", 0.5421, 0.997, 0.5762], ["O", 0.5865, 0.587, 0.8389], ["O", 0.7995, 0.0841, 0.5747], ["O", 0.4568, 0.358, 0.6145], ["N", 0.1447, 0.6502, 0.9301], ["O", 0.7012, 0.8573, 0.9664], ["O", 0.4278, 0.1291, 0.5952], ["P", 0.0568, 0.9598, 0.793], ["O", 0.0467, 0.7265, 0.6171], ["O", 0.2483, 0.2997, 0.7528], ["O", 0.2982, 0.0084, 0.6617], ["P", 0.4882, 0.6755, 0.5883], ["O", 0.5592, 0.3317, 0.8811], ["O", 0.0887, 0.1947, 0.9214], ["O", 0.097, 0.9229, 0.8215], ["O", 0.1799, 0.0295, 0.6119], ["P", 0.2686, 0.1823, 0.7585], ["O", 0.4829, 0.9358, 0.6576], ["P", 0.7782, 0.466, 0.7898], ["O", 0.2049, 0.3363, 0.9648], ["P", 0.7531, 0.0036, 0.9047], ["P", 0.5097, 0.0161, 0.9344], ["O", 0.4318, 0.2473, 0.7717], ["O", 0.4074, 0.4687, 0.8034], ["O", 0.221, 0.7561, 0.6548], ["O", 0.9996, 0.4602, 0.9652], ["O", 0.8719, 0.1522, 0.896], ["O", 0.9974, 0.7709, 0.6626], ["P", 0.7753, 0.937, 0.799], ["P", 0.2776, 0.9923, 0.6008], ["O", 0.2296, 0.8433, 0.9653], ["O", 0.4905, 0.0067, 0.8226], ["O", 0.5441, 0.0864, 0.7724], ["O", 0.084, 0.2549, 0.578], ["O", 0.6921, 0.9037, 0.8839], ["O", 0.3582, 0.67, 0.5747], ["P", 0.8379, 0.9827, 0.9564], ["O", 0.1807, 0.1039, 0.7858], ["O", 0.3981, 0.8733, 0.8669], ["O", 0.3421, 0.2599, 0.5712], ["O", 0.9765, 0.956, 0.8633], ["O", 0.8457, 0.3389, 0.5709], ["O", 0.9989, 0.8484, 0.774], ["O", 0.6538, 0.4985, 0.9289], ["O", 0.6764, 0.9908, 0.6157], ["P", 0.3516, 0.3734, 0.6365], ["O", 0.7685, 0.9734, 0.7725], ["O", 0.8229, 0.6318, 0.9645], ["O", 0.6477, 0.0273, 0.9218], ["O", 0.2354, 0.9028, 0.5766], ["O", 0.7142, 0.9957, 0.8206], ["O", 0.3805, 0.3718, 0.9264], ["O", 0.9944, 0.5328, 0.6512], ["P", 0.7997, 0.1263, 0.6288], ["O", 0.4542, 0.3251, 0.8369], ["P", 0.4591, 0.2826, 0.59], ["P", 0.4672, 0.0073, 0.8542], ["P", 0.9656, 0.9112, 0.837], ["O", 0.6935, 0.3648, 0.9643], ["O", 0.435, 0.4935, 0.6525], ["P", 0.478, 0.1114, 0.7103], ["O", 0.8465, 0.7429, 0.8344], ["O", 0.5558, 0.2207, 0.7319], ["O", 0.611, 0.1344, 0.6914], ["O", 0.6389, 0.1052, 0.8558], ["O", 0.5391, 0.6447, 0.9218], ["O", 0.4844, 0.6877, 0.6162], ["O", 0.3301, 0.1973, 0.9645], ["P", 0.405, 0.177, 0.6627], ["P", 0.9599, 0.6431, 0.5941], ["N", 0.9479, 0.1558, 0.6227], ["P", 0.2666, 0.7506, 0.9481], ["P", 0.3356, 0.904, 0.6494], ["O", 0.4021, 0.1021, 0.8571], ["N", 0.2216, 0.3472, 0.6204], ["O", 0.7336, 0.2361, 0.8122], ["O", 0.0269, 0.4017, 0.6057]]}, "structure_after_r2scan": {"lattice_angstrom": [[9.567, 5.524, 0.0], [-9.567, 5.524, 0.0], [0.0, 0.0, 51.785]], "sites_fractional": [["Ga", 0.9964, 0.5044, 0.5425], ["Ga", 0.172, 0.837, 0.5419], ["Ga", 0.9947, 0.9988, 0.5367], ["Ga", 0.1559, 0.3236, 0.5452], ["Ga", 0.3306, 0.6628, 0.5408], ["Ga", 0.3321, 0.1738, 0.5385], ["Ga", 0.4953, 0.5001, 0.5417], ["Ga", 0.6615, 0.8282, 0.5407], ["Ga", 0.4988, 0.9961, 0.5406], ["Ga", 0.6606, 0.3312, 0.544], ["Ga", 0.8315, 0.6665, 0.543], ["Ga", 0.8281, 0.1701, 0.5438], ["N", 0.1668, 0.6692, 0.5293], ["N", 0.3359, 0.0057, 0.5293], ["N", 0.1599, 0.1654, 0.5288], ["N", 0.3223, 0.4891, 0.5299], ["N", 0.4959, 0.83, 0.5278], ["N", 0.5018, 0.3387, 0.5283], ["N", 0.6679, 0.6657, 0.5294], ["N", 0.829, 0.9991, 0.5289], ["N", 0.6625, 0.1672, 0.5298], ["N", 0.8274, 0.4993, 0.5306], ["N", 0.0008, 0.8327, 0.5306], ["N", 0.9977, 0.3353, 0.5311], ["Ga", 0.1671, 0.6667, 0.4917], ["Ga", 0.3344, 0.0006, 0.4914], ["Ga", 0.1665, 0.1684, 0.4908], ["Ga", 0.3313, 0.4977, 0.4921], ["Ga", 0.4992, 0.8328, 0.4909], ["Ga", 0.5021, 0.3354, 0.4913], ["Ga", 0.667, 0.6663, 0.4917], ["Ga", 0.8313, 0.0001, 0.4911], ["Ga", 0.6664, 0.1675, 0.4921], ["Ga", 0.8318, 0.4992, 0.4923], ["Ga", 1.0, 0.8318, 0.4914], ["Ga", 0.0003, 0.3337, 0.4927], ["N", 0.0, 0.5, 0.4793], ["N", 0.1667, 0.8333, 0.4793], ["N", 0.0, 0.0, 0.4793], ["N", 0.1667, 0.3333, 0.4793], ["N", 0.3333, 0.6667, 0.4793], ["N", 0.3333, 0.1667, 0.4793], ["N", 0.5, 0.5, 0.4793], ["N", 0.6667, 0.8333, 0.4793], ["N", 0.5, 0.0, 0.4793], ["N", 0.6667, 0.3333, 0.4793], ["N", 0.8333, 0.6667, 0.4793], ["N", 0.8333, 0.1667, 0.4793], ["Ga", 0.0, 0.5, 0.4415], ["Ga", 0.1667, 0.8333, 0.4415], ["Ga", 0.0, 0.0, 0.4415], ["Ga", 0.1667, 0.3333, 0.4415], ["Ga", 0.3333, 0.6667, 0.4415], ["Ga", 0.3333, 0.1667, 0.4415], ["Ga", 0.5, 0.5, 0.4415], ["Ga", 0.6667, 0.8333, 0.4415], ["Ga", 0.5, 0.0, 0.4415], ["Ga", 0.6667, 0.3333, 0.4415], ["Ga", 0.8333, 0.6667, 0.4415], ["Ga", 0.8333, 0.1667, 0.4415], ["N", 0.1667, 0.6667, 0.4291], ["N", 0.3333, 1.0, 0.4291], ["N", 0.1667, 0.1667, 0.4291], ["N", 0.3333, 0.5, 0.4291], ["N", 0.5, 0.8333, 0.4291], ["N", 0.5, 0.3333, 0.4291], ["N", 0.6667, 0.6667, 0.4291], ["N", 0.8333, 1.0, 0.4291], ["N", 0.6667, 0.1667, 0.4291], ["N", 0.8333, 0.5, 0.4291], ["N", 0.0, 0.8333, 0.4291], ["N", 1.0, 0.3333, 0.4291], ["Ga", 0.1667, 0.6667, 0.3913], ["Ga", 0.3333, 1.0, 0.3913], ["Ga", 0.1667, 0.1667, 0.3913], ["Ga", 0.3333, 0.5, 0.3913], ["Ga", 0.5, 0.8333, 0.3913], ["Ga", 0.5, 0.3333, 0.3913], ["Ga", 0.6667, 0.6667, 0.3913], ["Ga", 0.8333, 1.0, 0.3913], ["Ga", 0.6667, 0.1667, 0.3913], ["Ga", 0.8333, 0.5, 0.3913], ["Ga", 0.0, 0.8333, 0.3913], ["Ga", 1.0, 0.3333, 0.3913], ["N", 0.0, 0.5, 0.379], ["N", 0.1667, 0.8333, 0.379], ["N", 0.0, 0.0, 0.379], ["N", 0.1667, 0.3333, 0.379], ["N", 0.3333, 0.6667, 0.379], ["N", 0.3333, 0.1667, 0.379], ["N", 0.5, 0.5, 0.379], ["N", 0.6667, 0.8333, 0.379], ["N", 0.5, 0.0, 0.379], ["N", 0.6667, 0.3333, 0.379], ["N", 0.8333, 0.6667, 0.379], ["N", 0.8333, 0.1667, 0.379], ["Ga", 0.0, 0.5, 0.3412], ["Ga", 0.1667, 0.8333, 0.3412], ["Ga", 0.0, 0.0, 0.3412], ["Ga", 0.1667, 0.3333, 0.3412], ["Ga", 0.3333, 0.6667, 0.3412], ["Ga", 0.3333, 0.1667, 0.3412], ["Ga", 0.5, 0.5, 0.3412], ["Ga", 0.6667, 0.8333, 0.3412], ["Ga", 0.5, 0.0, 0.3412], ["Ga", 0.6667, 0.3333, 0.3412], ["Ga", 0.8333, 0.6667, 0.3412], ["Ga", 0.8333, 0.1667, 0.3412], ["N", 0.1667, 0.6667, 0.3288], ["N", 0.3333, 1.0, 0.3288], ["N", 0.1667, 0.1667, 0.3288], ["N", 0.3333, 0.5, 0.3288], ["N", 0.5, 0.8333, 0.3288], ["N", 0.5, 0.3333, 0.3288], ["N", 0.6667, 0.6667, 0.3288], ["N", 0.8333, 1.0, 0.3288], ["N", 0.6667, 0.1667, 0.3288], ["N", 0.8333, 0.5, 0.3288], ["N", 0.0, 0.8333, 0.3288], ["N", 1.0, 0.3333, 0.3288], ["H", 0.3333, 1.0, 0.3091], ["H", 0.1667, 0.1667, 0.3091], ["H", 0.3333, 0.5, 0.3091], ["H", 0.5, 0.8333, 0.3091], ["H", 0.6667, 0.6667, 0.3091], ["H", 0.6667, 0.1667, 0.3091], ["H", 0.8333, 0.5, 0.3091], ["H", 0.0, 0.8333, 0.3091], ["H", 1.0, 0.3333, 0.3091], ["Ga", 0.0021, 0.4989, 0.0007], ["Ga", 0.1726, 0.8328, 0.9996], ["Ga", 0.9995, 0.998, 0.0008], ["Ga", 0.1685, 0.3337, 0.0006], ["Ga", 0.3336, 0.6679, 0.0], ["Ga", 0.3343, 0.1687, 0.0002], ["Ga", 0.5031, 0.5037, 0.0003], ["Ga", 0.6687, 0.8352, 0.0018], ["Ga", 0.5035, 0.0022, 0.9986], ["Ga", 0.6705, 0.3364, 0.0001], ["Ga", 0.8343, 0.6643, 0.0001], ["Ga", 0.8358, 0.1629, 0.9993], ["N", 0.1668, 0.6656, 0.0129], ["N", 0.3376, 0.0037, 0.0116], ["N", 0.166, 0.1648, 0.0126], ["N", 0.3349, 0.5025, 0.0127], ["N", 0.5009, 0.8352, 0.0122], ["N", 0.5026, 0.3345, 0.0124], ["N", 0.6694, 0.6674, 0.0125], ["N", 0.8355, 0.0001, 0.0142], ["N", 0.6712, 0.1691, 0.0113], ["N", 0.8365, 0.5004, 0.013], ["N", 0.0036, 0.8314, 0.0113], ["N", 0.001, 0.3303, 0.012], ["Ga", 0.1666, 0.6664, 0.0502], ["Ga", 0.3344, 0.0008, 0.0496], ["Ga", 0.1664, 0.1664, 0.0501], ["Ga", 0.3335, 0.5007, 0.0501], ["Ga", 0.4998, 0.8338, 0.0499], ["Ga", 0.5004, 0.3334, 0.05], ["Ga", 0.6669, 0.6665, 0.0502], ["Ga", 0.8338, 0.0006, 0.0508], ["Ga", 0.6675, 0.167, 0.0494], ["Ga", 0.8337, 0.5, 0.0503], ["Ga", 0.0006, 0.8329, 0.0496], ["Ga", 0.9998, 0.3324, 0.0499], ["N", 0.0, 0.5, 0.0625], ["N", 0.1667, 0.8333, 0.0625], ["N", 0.0, 0.0, 0.0625], ["N", 0.1667, 0.3333, 0.0625], ["N", 0.3333, 0.6667, 0.0625], ["N", 0.3333, 0.1667, 0.0625], ["N", 0.5, 0.5, 0.0625], ["N", 0.6667, 0.8333, 0.0625], ["N", 0.5, 0.0, 0.0625], ["N", 0.6667, 0.3333, 0.0625], ["N", 0.8333, 0.6667, 0.0625], ["N", 0.8333, 0.1667, 0.0625], ["Ga", 0.0, 0.5, 0.1003], ["Ga", 0.1667, 0.8333, 0.1003], ["Ga", 0.0, 0.0, 0.1003], ["Ga", 0.1667, 0.3333, 0.1003], ["Ga", 0.3333, 0.6667, 0.1003], ["Ga", 0.3333, 0.1667, 0.1003], ["Ga", 0.5, 0.5, 0.1003], ["Ga", 0.6667, 0.8333, 0.1003], ["Ga", 0.5, 0.0, 0.1003], ["Ga", 0.6667, 0.3333, 0.1003], ["Ga", 0.8333, 0.6667, 0.1003], ["Ga", 0.8333, 0.1667, 0.1003], ["N", 0.1667, 0.6667, 0.1127], ["N", 0.3333, 1.0, 0.1127], ["N", 0.1667, 0.1667, 0.1127], ["N", 0.3333, 0.5, 0.1127], ["N", 0.5, 0.8333, 0.1127], ["N", 0.5, 0.3333, 0.1127], ["N", 0.6667, 0.6667, 0.1127], ["N", 0.8333, 1.0, 0.1127], ["N", 0.6667, 0.1667, 0.1127], ["N", 0.8333, 0.5, 0.1127], ["N", 0.0, 0.8333, 0.1127], ["N", 1.0, 0.3333, 0.1127], ["Ga", 0.1667, 0.6667, 0.1505], ["Ga", 0.3333, 1.0, 0.1505], ["Ga", 0.1667, 0.1667, 0.1505], ["Ga", 0.3333, 0.5, 0.1505], ["Ga", 0.5, 0.8333, 0.1505], ["Ga", 0.5, 0.3333, 0.1505], ["Ga", 0.6667, 0.6667, 0.1505], ["Ga", 0.8333, 1.0, 0.1505], ["Ga", 0.6667, 0.1667, 0.1505], ["Ga", 0.8333, 0.5, 0.1505], ["Ga", 0.0, 0.8333, 0.1505], ["Ga", 1.0, 0.3333, 0.1505], ["N", 0.0, 0.5, 0.1628], ["N", 0.1667, 0.8333, 0.1628], ["N", 0.0, 0.0, 0.1628], ["N", 0.1667, 0.3333, 0.1628], ["N", 0.3333, 0.6667, 0.1628], ["N", 0.3333, 0.1667, 0.1628], ["N", 0.5, 0.5, 0.1628], ["N", 0.6667, 0.8333, 0.1628], ["N", 0.5, 0.0, 0.1628], ["N", 0.6667, 0.3333, 0.1628], ["N", 0.8333, 0.6667, 0.1628], ["N", 0.8333, 0.1667, 0.1628], ["Ga", 0.0, 0.5, 0.2006], ["Ga", 0.1667, 0.8333, 0.2006], ["Ga", 0.0, 0.0, 0.2006], ["Ga", 0.1667, 0.3333, 0.2006], ["Ga", 0.3333, 0.6667, 0.2006], ["Ga", 0.3333, 0.1667, 0.2006], ["Ga", 0.5, 0.5, 0.2006], ["Ga", 0.6667, 0.8333, 0.2006], ["Ga", 0.5, 0.0, 0.2006], ["Ga", 0.6667, 0.3333, 0.2006], ["Ga", 0.8333, 0.6667, 0.2006], ["Ga", 0.8333, 0.1667, 0.2006], ["N", 0.1667, 0.6667, 0.213], ["N", 0.3333, 1.0, 0.213], ["N", 0.1667, 0.1667, 0.213], ["N", 0.3333, 0.5, 0.213], ["N", 0.5, 0.8333, 0.213], ["N", 0.5, 0.3333, 0.213], ["N", 0.6667, 0.6667, 0.213], ["N", 0.8333, 1.0, 0.213], ["N", 0.6667, 0.1667, 0.213], ["N", 0.8333, 0.5, 0.213], ["N", 0.0, 0.8333, 0.213], ["N", 1.0, 0.3333, 0.213], ["H", 0.3333, 1.0, 0.2327], ["H", 0.1667, 0.1667, 0.2327], ["H", 0.3333, 0.5, 0.2327], ["H", 0.5, 0.8333, 0.2327], ["H", 0.6667, 0.6667, 0.2327], ["H", 0.6667, 0.1667, 0.2327], ["H", 0.8333, 0.5, 0.2327], ["H", 0.0, 0.8333, 0.2327], ["H", 1.0, 0.3333, 0.2327], ["O", 0.8222, 0.9585, 0.9265], ["P", 0.0125, 0.4997, 0.9365], ["O", 0.6188, 0.8923, 0.6902], ["O", 0.7166, 0.0924, 0.6576], ["P", 0.7542, 0.497, 0.9481], ["O", 0.4812, 0.1243, 0.925], ["O", 0.8695, 0.5193, 0.7835], ["O", 0.6423, 0.7714, 0.7959], ["O", 0.033, 0.5986, 0.5751], ["O", 0.5009, 0.5442, 0.5762], ["O", 0.1046, 0.332, 0.8818], ["O", 0.0573, 0.2016, 0.8393], ["O", 0.8684, 0.5071, 0.9298], ["P", 0.019, 0.6536, 0.6517], ["P", 0.0193, 0.2627, 0.9079], ["O", 0.2759, 0.2016, 0.6527], ["P", 0.055, 0.2632, 0.6081], ["O", 0.962, 0.974, 0.9656], ["P", 0.4891, 0.1874, 0.7615], ["O", 0.5383, 0.0181, 0.9641], ["N", 0.2504, 0.2116, 0.8707], ["P", 0.4037, 0.2553, 0.8622], ["N", 0.6227, 0.8095, 0.5773], ["O", 0.8622, 0.6825, 0.5797], ["O", 0.8333, 0.4761, 0.6058], ["O", 0.5861, 0.3347, 0.5785], ["O", 0.3439, 0.9079, 0.7079], ["P", 0.3254, 0.3293, 0.9554], ["O", 0.4988, 0.1878, 0.6473], ["N", 0.9036, 0.9542, 0.8004], ["P", 0.6485, 0.6481, 0.8093], ["P", 0.1627, 0.2769, 0.8592], ["P", 0.6445, 0.9584, 0.5856], ["O", 0.2727, 0.0411, 0.7319], ["O", 0.3837, 0.1642, 0.6924], ["O", 0.8434, 0.1188, 0.9645], ["N", 0.4707, 0.4744, 0.9646], ["N", 0.632, 0.5308, 0.7897], ["O", 0.317, 0.8971, 0.619], ["P", 0.5855, 0.989, 0.6781], ["P", 0.647, 0.0934, 0.8241], ["O", 0.3236, 0.6834, 0.965], ["P", 0.5151, 0.5181, 0.9339], ["N", 0.9951, 0.375, 0.921], ["O", 0.2857, 0.4334, 0.8474], ["O", 0.3813, 0.8597, 0.9298], ["P", 0.3782, 0.4325, 0.8245], ["O", 0.749, 0.2327, 0.6179], ["P", 0.8539, 0.3503, 0.5996], ["O", 0.6366, 0.3302, 0.7656], ["O", 0.5277, 0.9838, 0.5762], ["O", 0.5282, 0.5833, 0.8293], ["O", 0.785, 0.0709, 0.5753], ["O", 0.4329, 0.3382, 0.6149], ["N", 0.1385, 0.648, 0.93], ["O", 0.6983, 0.8541, 0.9667], ["O", 0.4078, 0.1117, 0.5958], ["P", 0.9997, 0.9163, 0.7783], ["O", 0.0243, 0.7077, 0.6178], ["O", 0.1711, 0.2141, 0.7346], ["O", 0.268, 0.9788, 0.6606], ["P", 0.4797, 0.6607, 0.5889], ["O", 0.5248, 0.3428, 0.8784], ["O", 0.0778, 0.1891, 0.9221], ["O", 0.0354, 0.8492, 0.8034], ["O", 0.1563, 0.007, 0.6106], ["P", 0.2321, 0.1385, 0.7464], ["O", 0.4558, 0.9063, 0.6567], ["P", 0.7215, 0.4668, 0.7813], ["O", 0.1983, 0.3359, 0.9651], ["P", 0.746, 0.0003, 0.9044], ["P", 0.5065, 0.0162, 0.9349], ["O", 0.3839, 0.2439, 0.7602], ["O", 0.3306, 0.4242, 0.7982], ["O", 0.1974, 0.7276, 0.6543], ["O", 0.9911, 0.4701, 0.9661], ["O", 0.8633, 0.151, 0.8966], ["O", 0.9771, 0.7408, 0.6653], ["P", 0.7502, 0.9419, 0.7939], ["P", 0.2584, 0.9731, 0.6004], ["O", 0.2181, 0.8407, 0.9653], ["O", 0.4811, 0.9848, 0.8251], ["O", 0.4607, 0.0736, 0.7787], ["O", 0.066, 0.2395, 0.5784], ["O", 0.6905, 0.9019, 0.8834], ["O", 0.3487, 0.6547, 0.5756], ["P", 0.8332, 0.9798, 0.9561], ["O", 0.1435, 0.0484, 0.772], ["O", 0.4074, 0.9083, 0.874], ["O", 0.3274, 0.2467, 0.5712], ["O", 0.9859, 0.9107, 0.8499], ["O", 0.822, 0.32, 0.5711], ["O", 0.9185, 0.8227, 0.7576], ["O", 0.6441, 0.4929, 0.9285], ["O", 0.654, 0.9759, 0.6161], ["P", 0.3259, 0.3491, 0.6373], ["O", 0.7362, 0.9984, 0.7697], ["O", 0.809, 0.629, 0.9647], ["O", 0.6371, 0.0182, 0.9214], ["O", 0.2225, 0.8848, 0.5761], ["O", 0.7125, 0.9932, 0.82], ["O", 0.3714, 0.3698, 0.9262], ["O", 0.9673, 0.504, 0.6507], ["P", 0.7746, 0.1108, 0.6301], ["O", 0.4246, 0.3238, 0.8326], ["P", 0.4411, 0.2661, 0.5906], ["P", 0.469, 0.0199, 0.8554], ["P", 0.9358, 0.8663, 0.824], ["O", 0.6875, 0.3645, 0.9645], ["O", 0.4104, 0.4651, 0.6541], ["P", 0.4103, 0.0595, 0.7117], ["O", 0.7891, 0.7148, 0.8247], ["O", 0.521, 0.1643, 0.7321], ["O", 0.5603, 0.0966, 0.6917], ["O", 0.6408, 0.1184, 0.8547], ["O", 0.533, 0.6443, 0.9221], ["O", 0.4754, 0.6664, 0.6168], ["O", 0.3229, 0.1969, 0.9647], ["P", 0.3736, 0.1476, 0.6625], ["P", 0.9447, 0.6271, 0.5942], ["N", 0.9235, 0.1413, 0.6236], ["P", 0.2591, 0.752, 0.9477], ["P", 0.3103, 0.8767, 0.649], ["O", 0.4016, 0.1144, 0.8528], ["N", 0.1958, 0.3294, 0.6219], ["O", 0.7104, 0.2185, 0.8084], ["O", 0.004, 0.3833, 0.6058]]}, "definitions": "The barrier for holes is the channel's valence edge less the insulator's, and that for electrons is the insulator's conduction edge less the channel's. By our own rule, the glass's valence edge passes over one filled level for every 20 anions, which in oxides usually puts it 0.2 to 0.7 eV under the highest, and with nitrogen can put it further. Its conduction edge passes over up to as many empty levels that are spread over fewer than ten atoms.", "notes_on_the_results": {"why_null": "Most of this design's stacks have no gap, so charge can cross their interfaces and pin the line-up. The mean barriers are left null, as are those of each stack with no gap."}, "run_times": ["r²SCAN and HSE06 on the channel's crystal (4 atoms): 11 s on 16 vCPUs (Intel Xeon).", "melt, quench and vibrations of the glass with PET-MAD, 6 runs (115 atoms): 1,892 to 2,780 s each on 4 vCPUs (AMD EPYC).", "r²SCAN relaxation of the glass in the DFT code, 4 runs (115 atoms): 360 to 850 s each on 16 vCPUs (AMD EPYC, Intel Xeon).", "levels of the glass in the DFT code, once with HSE06 and twice with dielectric-dependent PBE0, 4 runs (115 atoms): 270 to 405 s each on 16 vCPUs (AMD EPYC).", "r²SCAN relaxation of the glass in the DFT code, with no result, 2 runs: 661 to 1,967 s each on 16 vCPUs (AMD EPYC).", "melt and quench of the insulator on the channel with PET-MAD, 10 runs (295 atoms): 1,335 to 2,876 s each on 16 vCPUs (AMD EPYC, Intel Xeon).", "r²SCAN relaxation of the stack in the DFT code, 10 runs (385 atoms): 845 to 1,955 s each on 16 vCPUs (Intel Xeon)."]}